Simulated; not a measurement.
{"formula": "LuNiC2", "space_group": "Amm2", "property": "sound speeds, the Debye temperature, and rough estimates of the thermal conductivity", "method": {"name": "Christoffel's equation for sound, starting from the crystal as relaxed in optB86b-vdW", "program": "VASP 6.6.1", "run_in": "optB86b-vdW", "by_quantity": ["Debye temperature, longitudinal speed of sound, transverse speed of sound: optB86b-vdW, from the elastic constants"], "in_general": "The elastic constants, from strained cells in the ground state's own method, give the speeds and the Debye temperature. Cahill's model gives the conductivity of a glass, and Slack's formula a rough one for the crystal, with no scattering calculated and the anharmonicity guessed from Poisson's ratio. In our test on 51 measured crystals, with r²SCAN's elastic constants, Slack's was typically off by a factor of 2.6, either way. The ground state's own program gives the stresses. Our own scripts fit the elastic constants to them, and apply the published formulas."}, "structure": {"cell": {"a": 3.435, "b": 4.473, "c": 5.938}, "sites": [["Lu", "2a", 0, 0, 0], ["Ni", "2b", 0.5, 0, 0.3893], ["C", "4e", 0.5, 0.1541, 0.6996]], "relaxed_in": "optB86b-vdW", "starting_structure": "a calculated one from the Materials Project"}, "values": {"longitudinal_sound_speed_of_a_polycrystal_in_km/s": 5.79, "shear_sound_speed_of_a_polycrystal_in_km/s": 3.35, "Debye_mean_of_the_sound_speeds_in_km/s": 3.68, "highest_sound_speed_in_any_direction_in_km/s": 6.79, "lowest_sound_speed_in_any_direction_in_km/s": 3.06, "acoustic_impedance_of_a_polycrystal_in_MRayl": 54.3, "Debye_temperature_from_the_elastic_constants_in_K": 487, "least_lattice_thermal_conductivity_at_300_K_by_Cahill's_model_in_W/(m_K)": 1.17, "lattice_thermal_conductivity_at_300_K_by_Slack's_formula_in_W/(m_K)": null}, "notes_on_the_results": {"notes": ["Sound, from the elastic constants by VASP's optB86b-vdW: in a polycrystal 5.79 km/s lengthwise and 3.35 in shear, from a bulk modulus of 174 GPa, a shear modulus of 105 GPa and a density of 9.38 g/cm³. Its acoustic impedance is 54.3 MRayl.", "The three waves' speeds in km/s are 4.91, 3.16 and 3.06 along a; 6.73, 3.81 and 3.06 along b; 6.14, 3.81 and 3.16 along c. Over all directions they range from 3.06 to 6.79.", "Debye temperature: 487 K, from a mean speed of 3.68 km/s, which is over the single crystal's directions and weights the slowest waves most.", "Cahill's model gives 1.17 W/(m K) at 300 K for the conductivity that its lattice would have as a glass, which is roughly the least that it could have.", "In optB86b-vdW it is a metal, whose electrons carry and scatter heat, so Slack's estimate is left out."]}, "run_times": {"this_calculation": ["The learned potential PET-OMat, finite-difference Hessian to precondition DFT's relaxation, 6 runs (4 atoms): 10 to 11 s each on 4 vCPUs (AMD EPYC), summing to 63 s.", "VASP, optB86b-vdW relaxation in a fixed cell for the elastic constants, 6 runs (4 atoms, 8,400 k-points): from 44 min (3 steps) to 63 min (4 steps) on 16 vCPUs, summing to 5.4 h.", "Together these used 87 vCPU-hours."]}}